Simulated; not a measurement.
{"formula": "V2Mo2O11", "space_group": "R-3m", "property": "infrared spectrum", "method": {"name": "r²SCAN+rVV10, from the harmonic vibrations at Γ and the Born charges, with the response to a field in r²SCAN", "program": "dft", "known_error": "In our tests of r²SCAN on 200 measured infrared and Raman lines of 41 crystals, half of the frequencies were within 1.6% and nine in ten within 7%, soft ones worst, but no intensity was compared with a measurement."}, "notes": ["By symmetry, the optical modes are 5A1g + 6Eg, seen in Raman spectra alone; 6A2u + 8Eu, seen in infrared spectra alone; and 2A1u + A2g, seen in neither.", "Only a few kinds of bond are examined in naming a mode's motion, so it may also stretch others.", "The lines are at their harmonic, transverse frequencies, and a negative one is imaginary. Stability away from Γ wasn't calculated. Intensities are areas, averaged over directions and for a mole of the formula as it's written. A relative one has the largest as 100, and is null where symmetry forbids the line. Brackets give the direction of the field that is absorbed. Only the main shares of the kinetic energy are given."], "caution": "Some of these results are doubtful; see the notes after them.", "values": {"infrared_active_lines": 14, "strongest_line_cm-1": null, "as_calculated_for_the_unstable_structure": {"strongest_line_cm-1": null, "its_intensity_km_per_mol": null, "total_intensity_km_per_mol": 58919, "highest_polar_longitudinal_frequency_cm-1": 1035, "lines": [{"frequency_cm-1": -460, "symmetry": "Eu (⊥ c)", "relative_intensity": 100, "raman_active": false, "kinetic_energy": "O 61%, V 39%", "motion": "stretches V–O"}, {"frequency_cm-1": -69, "symmetry": "Eu (⊥ c)", "relative_intensity": 0, "raman_active": false, "kinetic_energy": "O 87%"}, {"frequency_cm-1": -22, "symmetry": "A1u", "relative_intensity": null, "raman_active": false, "kinetic_energy": "O 100%"}, {"frequency_cm-1": 65, "symmetry": "Eg", "relative_intensity": null, "raman_active": true, "kinetic_energy": "O 52%, Mo 47%"}, {"frequency_cm-1": 122, "symmetry": "A2g", "relative_intensity": null, "raman_active": false, "kinetic_energy": "O 100%"}, {"frequency_cm-1": 165, "symmetry": "A1g", "relative_intensity": null, "raman_active": true, "kinetic_energy": "Mo 70%, O 25%"}, {"frequency_cm-1": 166, "symmetry": "Eu (⊥ c)", "relative_intensity": 3, "raman_active": false, "kinetic_energy": "O 82%, V 17%"}, {"frequency_cm-1": 183, "symmetry": "Eg", "relative_intensity": null, "raman_active": true, "kinetic_energy": "O 89%"}, {"frequency_cm-1": 210, "symmetry": "A1u", "relative_intensity": null, "raman_active": false, "kinetic_energy": "O 100%"}, {"frequency_cm-1": 242, "symmetry": "A2u (∥ c)", "relative_intensity": 0, "raman_active": false, "kinetic_energy": "Mo 38%, O 33%, V 29%"}, {"frequency_cm-1": 269, "symmetry": "Eu (⊥ c)", "relative_intensity": 0, "raman_active": false, "kinetic_energy": "O 70%, Mo 21%"}, {"frequency_cm-1": 286, "symmetry": "Eu (⊥ c)", "relative_intensity": 3, "raman_active": false, "kinetic_energy": "O 97%"}, {"frequency_cm-1": 323, "symmetry": "Eg", "relative_intensity": null, "raman_active": true, "kinetic_energy": "O 85%, V 15%"}, {"frequency_cm-1": 332, "symmetry": "A1g", "relative_intensity": null, "raman_active": true, "kinetic_energy": "O 65%, V 26%"}, {"frequency_cm-1": 361, "symmetry": "Eg", "relative_intensity": null, "raman_active": true, "kinetic_energy": "O 65%, V 28%"}, {"frequency_cm-1": 361, "symmetry": "A2u (∥ c)", "relative_intensity": 9, "raman_active": false, "kinetic_energy": "O 54%, V 44%"}, {"frequency_cm-1": 366, "symmetry": "Eg", "relative_intensity": null, "raman_active": true, "kinetic_energy": "V 48%, O 38%"}, {"frequency_cm-1": 402, "symmetry": "Eu (⊥ c)", "relative_intensity": 0, "raman_active": false, "kinetic_energy": "O 95%"}, {"frequency_cm-1": 425, "symmetry": "A2u (∥ c)", "relative_intensity": 0, "raman_active": false, "kinetic_energy": "O 97%"}, {"frequency_cm-1": 437, "symmetry": "Eu (⊥ c)", "relative_intensity": 0, "raman_active": false, "kinetic_energy": "O 94%"}, {"frequency_cm-1": 482, "symmetry": "A1g", "relative_intensity": null, "raman_active": true, "kinetic_energy": "V 68%, O 32%"}, {"frequency_cm-1": 688, "symmetry": "Eu (⊥ c)", "relative_intensity": 36, "raman_active": false, "kinetic_energy": "O 76%, Mo 22%", "motion": "stretches Mo–O"}, {"frequency_cm-1": 724, "symmetry": "Eg", "relative_intensity": null, "raman_active": true, "kinetic_energy": "O 71%, Mo 20%", "motion": "stretches Mo–O"}, {"frequency_cm-1": 766, "symmetry": "A2u (∥ c)", "relative_intensity": 17, "raman_active": false, "kinetic_energy": "O 93%", "motion": "stretches V–O"}, {"frequency_cm-1": 938, "symmetry": "A1g", "relative_intensity": null, "raman_active": true, "kinetic_energy": "O 81%, Mo 19%", "motion": "stretches Mo–O"}, {"frequency_cm-1": 969, "symmetry": "A2u (∥ c)", "relative_intensity": 0, "raman_active": false, "kinetic_energy": "O 85%", "motion": "stretches Mo–O"}, {"frequency_cm-1": 1024, "symmetry": "A2u (∥ c)", "relative_intensity": 0, "raman_active": false, "kinetic_energy": "O 100%", "motion": "stretches Mo–O and V–O"}, {"frequency_cm-1": 1028, "symmetry": "A1g", "relative_intensity": null, "raman_active": true, "kinetic_energy": "O 97%", "motion": "stretches Mo–O and V–O"}]}}, "structure": {"cell": {"a": 5.393, "c": 24.456}, "sites": [["V", "6c", 0, 0, 0.1304], ["Mo", "6c", 0, 0, 0.387], ["O", "6c", 0, 0, 0.317], ["O", "9d", 0.5, 0, 0.5], ["O", "18h", 0.1559, 0.8441, 0.0795]], "relaxed_in": "r²SCAN+rVV10", "starting_structure": "a calculated one from the Open Quantum Materials Database"}, "ground_state": {"method": "r²SCAN+rVV10", "program": "dft", "energy_above_hull_meV_per_atom": 114, "magnetic_order": "none"}, "notes_on_the_results": {"notes": ["The mode at 460i cm⁻¹ would give the strongest line if its frequency were real. No line or strength counts as a value, since the structure is unstable.", "The Born charges, as means over directions and each element's atoms, are 11.37 for V, 5.78 for Mo and −3.12 for O. A line's dipole needn't follow from the mean Born charges, since their principal values run from 7.43 to 13.34 for V and from −10.71 to −0.62 for O.", "An imaginary frequency means that in r²SCAN+rVV10 the crystal would distort along that vibration. Moving the atoms along the vibration at 460i cm⁻¹ would lower the space group to Cm or C2, or further, depending on how its components are combined.", "The remaining notes are on the crystal's structure and ground state.", "At its size, the gap in r²SCAN+rVV10 is typically 20 to 40% too narrow, by our tests, and can be under half the real one."]}, "run_times": {"this_property": ["r²SCAN+rVV10 finite-difference Γ-point phonons with their ground state (15 atoms, 108 k-points): 87 s on 16 vCPUs (AMD EPYC).", "r²SCAN DFPT permittivity and Born charges with their ground state (15 atoms, 108 k-points, further k-points of its own for the field's response): 19 s on 16 vCPUs (AMD EPYC).", "Together these used 28 vCPU-minutes."]}}